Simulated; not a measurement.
{"formula": "Mg2Pd9Sn", "space_group": "I4mm", "property": "orbital make-up of the electronic states", "method": {"name": "r²SCAN, with Löwdin's projections of the states", "program": "our DFT code", "known_error": "In our tests on 61 crystals, our DFT code and VASP agreed within 0.05 eV on a centre and 1 point on a share nine times in ten, but another choice of orbitals often changes a share by 10 to 60% of itself, and typically moves a centre by 0.1 eV, or by 0.3 for an early metal's d and 0.7 for a metal's p."}, "notes": ["Our DFT code projects the states on free atoms' orbitals, made orthogonal by Löwdin's method, and our own script averages over energy, so counts and shares are approximate.", "A shell's centre is the mean energy of the middle 80% of its filled states, over all its element's atoms, and its marks are the means around their 10% and 90% points. Its count includes its share of the bonds, so a formally empty shell has one too.", "Energies are from the Fermi level, and states are counted down to −12 eV, or −17 for Sn 5s and Sn 5p. A shell may have gaps between its marks, so its centre is a mean and needn't be a level. Weight in a distant band can pull a mark far out, and the centre too.", "Densities of states are of both spins, and are converged to about 5%, except beside narrow peaks and in dips. Those at the Fermi level are averaged over about 0.1 eV, so beside a steep edge they take in its tail.", "The rest of the states lies in shells that aren't named, such as most elements' outer s, or in no orbital, as between the atoms. Most metals' empty p shells aren't projected on, so their neighbours' counts and shares take in part of that weight.", "These states are calculated without spin–orbit coupling, which would split Sn 5p."], "structure": {"cell": {"a": 4.009, "c": 23.134}, "sites": [["Mg", "2a", 0, 0, 0], ["Mg", "2a", 0, 0, 0.1633], ["Pd", "2a", 0, 0, 0.3302], ["Pd", "2a", 0, 0, 0.4987], ["Pd", "2a", 0, 0, 0.6648], ["Pd", "4b", 0, 0.5, 0.0818], ["Pd", "4b", 0, 0.5, 0.2471], ["Pd", "4b", 0, 0.5, 0.4156], ["Sn", "2a", 0, 0, 0.8325]], "relaxed_in": "r²SCAN", "starting_structure": "a calculated one, made by putting other elements into a structure from the Materials Project or the Crystallography Open Database and relaxing it with the learned potential PET-OMat"}, "values": {"filled_shells": {"Pd 4d": {"electrons_per_atom": 9.4, "centre_eV": -2.57, "lower_mark_eV": -4.4, "upper_mark_eV": -0.8}, "Sn 5s": {"electrons_per_atom": 1.4, "centre_eV": -7.79, "lower_mark_eV": -9.5, "upper_mark_eV": -1.1}, "Sn 5p": {"electrons_per_atom": 2.4, "centre_eV": -4.24, "lower_mark_eV": -5.8, "upper_mark_eV": -1.3}}, "states_at_the_fermi_level_per_eV_per_atom": 0.76, "mean_states_per_eV_per_atom_in_ranges_from_the_fermi_level": {"−1.5 to 0 eV": 1.33, "−0.3 to 0 eV": 0.97, "0 to 0.3 eV": 0.42, "0 to 1.5 eV": 0.3}, "shares_at_the_fermi_level_percent": {"Pd 4d": 83, "Sn 5p": 2, "Sn 5s": 1, "the rest": 13}, "states_at_the_fermi_level_per_eV_per_atom_of_its_element": {"Pd 4d": 0.85, "Sn 5s": 0.14, "Sn 5p": 0.2}}, "ground_state": {"method": "r²SCAN", "program": "our DFT code", "energy_above_hull_meV_per_atom": 8, "magnetic_order": "none"}, "notes_on_the_results": {"notes": ["Within 1.5 eV of the Fermi level the density of states, per eV and atom and averaged over about 0.1 eV, is highest (2.18) at −1.45 eV. Within 1.5 eV of the Fermi level it is lowest (0.18) at +0.45 eV."]}, "run_times": {"this_property": ["Our DFT code, r²SCAN single point with density of states (12 atoms, 9×9×9 k-mesh, 17×17×17 k-mesh for the density of states): 84 s on 16 vCPUs (AMD EPYC)."]}}